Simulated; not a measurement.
{"formula": "AlSiO3", "space_group": "P-31m", "property": "orbital make-up of the electronic states", "method": {"name": "r²SCAN, with Löwdin's projections of the states", "program": "our DFT code", "known_error": "In our tests on 61 crystals, our DFT code and VASP agreed within 0.05 eV on a centre and 1 point on a share nine times in ten, but another choice of orbitals often changes a share by 10 to 60% of itself, and typically moves a centre by 0.1 eV, or by 0.3 for an early metal's d and 0.7 for a metal's p."}, "notes": ["Our DFT code projects the states on free atoms' orbitals, made orthogonal by Löwdin's method, and our own script averages over energy, so counts and shares are approximate.", "A shell's centre is the mean energy of the middle 80% of its filled states, over all its element's atoms, and its marks are the means around their 10% and 90% points. Its count includes its share of the bonds, so a formally empty shell has one too.", "What a shell has below the lowest energy that is counted, as in the 2s bands of N, O and F, is left out, so its count can be short.", "Energies are from the valence-band top, and states are counted down to −12 eV. A shell may have gaps between its marks, so its centre is a mean and needn't be a level. Weight in a distant band can pull a mark far out, and the centre too.", "The shares of the highest filled and the lowest empty state are means over any states that are degenerate with them. Those within 0.3 eV can differ, since a flatter band nearby can outweigh that state.", "The rest of the states lies in shells that aren't named, such as most elements' outer s, or in no orbital, as between the atoms.", "The remaining notes are on the crystal's structure and ground state.", "The gap in r²SCAN is typically 20 to 30% too narrow, by our tests."], "structure": {"cell": {"a": 4.712, "c": 5.587}, "sites": [["Al", "2c", "1/3", "2/3", 0], ["Si", "2e", 0, 0, 0.292], ["O", "6k", 0.33, 0, 0.1871]], "relaxed_in": "r²SCAN", "starting_structure": "a calculated one from the Alexandria database"}, "values": {"filled_shells": {"Al 3p": {"electrons_per_atom": 0.7, "centre_eV": -5.18, "lower_mark_eV": -7.7, "upper_mark_eV": -2.6}, "Si 3p": {"electrons_per_atom": 1.3, "centre_eV": -4.38, "lower_mark_eV": -7.2, "upper_mark_eV": -1.0}, "O 2p": {"electrons_per_atom": 5.2, "centre_eV": -3.83, "lower_mark_eV": -7.2, "upper_mark_eV": -1.5}}, "shares_within_0.3_eV_of_the_valence_band_top_percent": {"O 2p": 64, "Si 3p": 19, "Al 3p": 1, "the rest": 16}, "shares_within_0.3_eV_of_the_conduction_band_bottom_percent": {"Si 3p": 59, "O 2p": 11, "Al 3p": 4, "the rest": 27}, "shares_of_the_highest_filled_state_percent": {"O 2p": 64, "Si 3p": 21, "the rest": 15}, "shares_of_the_lowest_empty_state_percent": {"Si 3p": 59, "O 2p": 13, "Al 3p": 3, "the rest": 26}}, "ground_state": {"method": "r²SCAN", "program": "our DFT code", "energy_above_hull_meV_per_atom": 82, "magnetic_order": "none"}, "run_times": {"this_property": ["Our DFT code, r²SCAN single point with density of states (10 atoms, 180 k-points, 1,960-point k-mesh for the density of states): 5 s on 16 vCPUs (AMD EPYC)."]}}